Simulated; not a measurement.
{"film": "amorphous InGaZnO₄", "gas": "O₂", "method": "Plane-wave PAW DFT in VASP 6.6.1, at Γ, in fixed periodic cells with one neutral molecule or atom of the gas. The learned potential PET-MAD-S 1.6, with D3, proposed the sites and paths, and chose the optimiser's steps. It knows no spin, so it was shown N₂ in place of O₂. The search can therefore miss places where O₂ takes an electron from the film or reacts with it. Any structure here was then relaxed on r²SCAN+rVV10's own forces, with a cutoff of 400 eV and VASP's standard PAW datasets for most non-metals. Those settings also gave the vibrations, and leave multiple bonds such as N₂'s about 1% too long. Energies are single points at those structures, with more accurate datasets and a cutoff of 600 eV, in r²SCAN+rVV10, rev-vdW-DF2, PBE0-D3(BJ) and r²SCAN. The last lacks long-range dispersion, and any of them may prefer another site or path than the first's. O₂ is held in its triplet. Energies have no zero-point or thermal term, unless they say so.", "cells": "The film is modelled by 6 periodic cells, with no surface, which were chosen from 8 for a low energy and a wide gap. First the learned potential PET-MAD-S 1.6 quenched them from the melt at a median of about 60 K/ps, with springs to keep hot anions from pairing. r²SCAN, in an earlier build of our DFT code, then aged each by keeping whichever of over 100 local disturbances lowered it, and r²SCAN+rVV10 relaxed it to zero stress. This case tried 5 of them, with their atoms relaxed again in VASP.", "check_against_measurements": "This case has no verdict of its own. r²SCAN+rVV10's medians, with zero-point energy, were compared with measurements by marks that were set beforehand. For He, Ne, H₂, O₂, Ar and N₂ in plain, melt-quenched amorphous SiO₂ they're 0.07 eV from silica glass's heats of solution on average, and five bind too strongly. That passes the mark of 0.1 eV, but is 64% of their mean size, so it shows little more than that they're small. SiO₂ of ordinary density that was built by bond switching does the same.", "known_errors": "These are in r²SCAN+rVV10, with percentages of the values' mean size. A case's cells scatter by 0.12 eV (33%) on average, as a standard deviation, so a median of five is itself rough. In cells of 22 films, nearly all of light elements, eight k-points, relaxing at the final settings, or single points in a second code (our DFT code) each moved the value by at most 0.006 eV (under 2%) on average, as did eight copies of the cell with one molecule, in the learned potential. A harder search from another seed found a site more than 0.05 eV lower in 1 of 30 cells, by 0.38 eV (57% of that one).", "film_alone": {"atoms_in_a_cell": {"Ga": 15, "In": 15, "O": 60, "Zn": 15}, "density_g_per_cm3": 6.11, "median_gap_at_Γ_eV": {"r²SCAN+rVV10": 1.43, "rev-vdW-DF2": 0.98, "PBE0-D3(BJ)": 3.34, "r²SCAN": 1.48}}, "definitions": "A cell's energy of solution is that of moving one molecule or atom from the vacuum to the lowest site found in that cell, and is negative where it binds. The gas has to stay whole, with no new covalent bond, though it may bind to a metal's ion, and H₂O, NH₃, HF and H₂ to any cation. The potential relaxed it from dozens of starts in each cell, and r²SCAN+rVV10 from the lowest few of those. A real film also has rare sites that cells so small lack, which could hold the first of a gas more tightly. The gas's vibrations are harmonic, with the film held. One whose force constant is negative or under 0.05 eV/Å² is listed as soft, and is raised to that wherever it's used. The film's strain energy is that of its atoms as they stand, with the gas taken away, minus the relaxed film's. Two of the film's atoms count as bonded up to 0.33 Å beyond their covalent radii's sum, but not a metal to a metal, Si or Ge, nor two cations that only share an edge. A bond is listed as broken or made only if their distance also changes by more than 0.5 Å.", "cells_with_a_value": 5, "doubts": ["Some of these results are doubtful; see the notes after them."], "free_gas_in_r²SCAN+rVV10": {"bonds_Å": [1.224], "wavenumbers_per_cm": [1640]}, "median_energy_of_solution_eV": {"r²SCAN+rVV10": 0.61, "rev-vdW-DF2": 0.77, "PBE0-D3(BJ)": 1.2, "r²SCAN": 0.99}, "methods_with_dispersion_agree": {"on_the_sign": true, "spread_eV": 0.59, "as_a_percent_of_r²SCAN+rVV10's": 97}, "r²SCAN+rVV10's_median_with_the_gas's_zero-point_energy_eV": 0.67, "by_cell": {"cell 1": {"energy_above_the_free_gas_eV": {"r²SCAN+rVV10": 0.84, "rev-vdW-DF2": 1.15, "PBE0-D3(BJ)": 1.21, "r²SCAN": 1.2}, "r²SCAN+rVV10": {"zero-point_energy_above_the_free_gas's_eV": 0.05, "gas's_wavenumbers_per_cm": [100, 140, 180, 250, 260, 1510], "gas's_bonds_Å": [1.234], "nearest_contacts_Å": "O···O 2.47, O···In 2.50, O···O 2.53, O···O 2.53, O···O 2.58, O···O 2.69", "gas's_Bader_charge": -0.15, "gas's_share_of_its_free_spin": 0.93, "from_its_centre_to_the_untouched_film's_nearest_atom_Å": 1.22, "film's_largest_move_Å": "In 1.73", "film's_strain_energy_eV": 0.58, "part_of_that_which_stays_once_the_film_is_relaxed_without_the_gas_eV": 0.38, "film's_bonds_changed": {"broken": {"In–O": 2, "Zn–O": 1}, "made": {"In–O": 2, "Zn–O": 2}}, "gas's_atoms_from_its_centre_Å": "O -0.28 -0.12 -0.54; O 0.28 0.12 0.54", "film's_atoms_within_4_Å_of_that_centre": "O 1.37 1.52 -1.53; O 1.42 -2.02 -0.94; O -2.01 0.58 1.86; O -2.74 -0.36 -0.58; In -0.45 2.12 1.85; Ga -2.43 -1.09 1.12; O -1.60 2.53 0.15; O 2.03 -0.62 2.20; O -1.18 -2.22 1.79; In 2.27 -0.32 -2.08; O 1.53 2.66 1.00; Ga -3.06 1.42 0.00; In 2.67 -1.96 0.77; Zn 2.43 1.25 2.11; Ga 0.28 -2.66 -2.22; O -1.36 1.23 -3.01; Ga 0.21 2.15 -2.82; O -1.53 -2.20 -2.34; O 0.82 -1.14 -3.49; Ga 2.37 2.92 -0.83; In -0.38 -3.79 0.76; O 3.84 -0.76 -0.62"}}, "cell 2": {"energy_above_the_free_gas_eV": {"r²SCAN+rVV10": 1.08, "rev-vdW-DF2": 1.33, "PBE0-D3(BJ)": 1.55, "r²SCAN": 1.44}, "r²SCAN+rVV10": {"zero-point_energy_above_the_free_gas's_eV": 0.05, "gas's_wavenumbers_per_cm": [110, 150, 180, 250, 320, 1440], "gas's_bonds_Å": [1.245], "nearest_contacts_Å": "O···Zn 2.29, O···O 2.45, O···O 2.56, O···O 2.59, O···O 2.60, O···Zn 2.61", "gas's_Bader_charge": -0.23, "gas's_share_of_its_free_spin": 0.89, "from_its_centre_to_the_untouched_film's_nearest_atom_Å": 2.0, "film's_largest_move_Å": "Zn 0.85", "film's_strain_energy_eV": 0.68, "part_of_that_which_stays_once_the_film_is_relaxed_without_the_gas_eV": 0.07, "film's_bonds_changed": {"broken": {"In–O": 2, "Zn–O": 1}, "made": {"In–O": 1}}, "gas's_atoms_from_its_centre_Å": "O -0.33 0.35 -0.39; O 0.33 -0.35 0.39", "film's_atoms_within_4_Å_of_that_centre": "O 0.27 -2.04 -1.54; Zn -0.16 -2.58 0.25; O 2.17 1.46 0.18; O -0.75 2.12 1.46; Zn 1.87 -0.93 -1.72; Zn 0.68 2.63 0.37; O -1.78 -1.98 1.03; O 1.11 0.26 2.63; In -1.71 -1.10 -2.15; Zn -2.82 0.06 0.98; O -2.89 0.25 -0.94; O 0.20 2.83 -1.54; Ga -0.45 1.19 3.08; Ga 0.68 1.64 -2.86; O -2.02 0.12 2.72; Ga 2.76 0.81 1.80; O -0.73 0.51 -3.28; O 2.16 0.59 -2.73; O 1.30 -2.80 1.71; O 3.32 -1.43 -0.49; Zn -1.61 -1.97 2.89"}}, "cell 3": {"energy_above_the_free_gas_eV": {"r²SCAN+rVV10": 0.11, "rev-vdW-DF2": 0.34, "PBE0-D3(BJ)": 0.5, "r²SCAN": 0.47}, "r²SCAN+rVV10": {"zero-point_energy_above_the_free_gas's_eV": 0.05, "gas's_wavenumbers_per_cm": [90, 150, 180, 220, 230, 1510], "gas's_bonds_Å": [1.235], "nearest_contacts_Å": "O···Zn 2.30, O···O 2.61, O···O 2.67, O···O 2.70, O···O 2.74, O···O 2.77", "gas's_Bader_charge": -0.16, "gas's_share_of_its_free_spin": 0.93, "from_its_centre_to_the_untouched_film's_nearest_atom_Å": 2.42, "film's_largest_move_Å": "O 0.24", "film's_strain_energy_eV": 0.12, "film's_bonds_changed": "none", "gas's_atoms_from_its_centre_Å": "O 0.38 -0.17 0.46; O -0.38 0.17 -0.46", "film's_atoms_within_4_Å_of_that_centre": "Zn -0.61 -1.34 -2.18; O -2.10 0.14 1.59; O 1.33 2.35 -0.41; O 2.79 -0.49 -0.48; O -1.16 -2.18 1.53; O 0.97 -0.21 -2.76; Ga -2.68 -1.29 0.50; Zn 1.22 1.67 -2.25; O -2.32 -1.66 -1.30; In 0.61 2.63 1.63; O 0.40 0.99 2.99; In -0.88 -0.67 3.10; O -0.14 -3.09 -1.20; O -1.04 3.13 0.45; Ga 0.00 -3.32 0.65; Ga 2.83 -1.66 0.94; Zn 3.07 1.73 0.25; Ga 2.55 -1.02 -2.24; O 2.48 -0.80 2.53; O -2.10 0.99 -2.91; O 1.83 -3.22 0.91; Ga -3.36 1.43 1.51; O -3.96 0.06 -0.17; O 2.69 1.97 2.19"}}, "cell 4": {"energy_above_the_free_gas_eV": {"r²SCAN+rVV10": 0.61, "rev-vdW-DF2": 0.77, "PBE0-D3(BJ)": 1.2, "r²SCAN": 0.99}, "r²SCAN+rVV10": {"zero-point_energy_above_the_free_gas's_eV": 0.05, "gas's_wavenumbers_per_cm": [140, 210, 230, 250, 270, 1400], "gas's_bonds_Å": [1.25], "nearest_contacts_Å": "O···In 2.51, O···O 2.52, O···Zn 2.57, O···In 2.58, O···O 2.60, O···In 2.63", "gas's_Bader_charge": -0.27, "gas's_share_of_its_free_spin": 0.86, "from_its_centre_to_the_untouched_film's_nearest_atom_Å": 1.18, "film's_largest_move_Å": "O 1.44", "film's_strain_energy_eV": 0.28, "part_of_that_which_stays_once_the_film_is_relaxed_without_the_gas_eV": 0.06, "film's_bonds_changed": {"broken": {"Ga–O": 1, "In–O": 2, "Zn–O": 2}, "made": {"Ga–O": 3, "In–O": 1, "Zn–O": 1}}, "gas's_atoms_from_its_centre_Å": "O 0.17 0.11 0.59; O -0.17 -0.11 -0.59", "film's_atoms_within_4_Å_of_that_centre": "O 1.72 1.76 -0.76; O -1.40 2.25 0.72; O 2.04 -1.69 0.75; In 1.24 -2.01 -1.43; Zn -1.77 -2.06 0.56; O -2.76 -0.57 -0.12; O -0.63 -1.63 2.23; In -2.25 1.45 -0.98; In 0.59 2.62 1.01; Zn 2.69 0.17 1.08; O -0.54 -2.75 -0.76; Ga 1.65 0.84 -2.43; O -0.32 1.11 3.02; O -0.62 2.34 -2.25; O 0.35 -0.03 -3.35; O 2.72 -0.65 -2.00; O 2.24 1.77 2.05; Ga 1.26 -2.26 2.51; O -2.58 0.29 -2.68; Ga -1.48 -0.38 3.45; O 2.16 -0.66 3.20; Ga 1.41 1.00 3.57"}}, "cell 5": {"energy_above_the_free_gas_eV": {"r²SCAN+rVV10": 0.57, "rev-vdW-DF2": 0.75, "PBE0-D3(BJ)": 1.2, "r²SCAN": 0.93}, "r²SCAN+rVV10": {"zero-point_energy_above_the_free_gas's_eV": 0.05, "gas's_wavenumbers_per_cm": [120, 150, 200, 250, 360, 1360], "gas's_bonds_Å": [1.257], "nearest_contacts_Å": "O···Zn 2.02, O···O 2.51, O···O 2.52, O···O 2.66, O···O 2.71, O···In 2.72", "gas's_Bader_charge": -0.31, "gas's_share_of_its_free_spin": 0.83, "from_its_centre_to_the_untouched_film's_nearest_atom_Å": 2.23, "film's_largest_move_Å": "O 0.22", "film's_strain_energy_eV": 0.2, "film's_bonds_changed": "none", "gas's_atoms_from_its_centre_Å": "O -0.29 0.23 0.51; O 0.29 -0.23 -0.51", "film's_atoms_within_4_Å_of_that_centre": "Zn 0.99 1.25 -1.70; O 0.43 -2.51 0.54; O -2.53 -0.61 -0.66; In -1.61 -2.15 0.39; O 2.21 1.64 -0.11; O 0.98 -0.33 2.60; O -0.69 2.60 -0.84; In 1.75 1.54 2.02; In -2.30 1.34 -1.76; Ga 1.41 -2.01 2.06; O -0.77 0.76 -3.03; O -2.21 -1.00 2.17; O -0.30 2.01 2.58; O 0.40 -2.27 -2.36; Zn -0.79 0.02 3.24; O 3.16 -0.95 -0.73; In -1.58 2.79 1.16; Zn 2.30 -1.69 -2.23; O 1.71 0.09 -3.23; Ga -0.14 -0.95 -3.53; O -3.19 1.94 0.10; In -3.64 0.23 1.19; Ga 3.87 0.52 0.09"}}}, "notes_on_the_results": {"doubts": ["At cell 5's lowest site, the gas has taken 0.3 of an electron, so it's partly an ion, which semilocal functionals tend to favour."]}, "run_times": ["r²SCAN+rVV10 relaxation and vibrations of the free gas, in VASP (2 atoms): 442 s on 16 vCPUs (AMD EPYC).", "single points in r²SCAN+rVV10, then rev-vdW-DF2, then r²SCAN, then PBE0-D3(BJ), in VASP, 12 runs (2 to 107 atoms): 340 to 26,692 s each on 16 vCPUs (AMD EPYC, Intel Xeon).", "r²SCAN+rVV10 relaxation of the film alone, in VASP, 13 runs (105 atoms): 602 to 9,996 s each on 16 vCPUs (AMD EPYC, Intel Xeon).", "the search for sites and paths with the learned potential PET-MAD-S 1.6, 5 runs (107 atoms): 9,507 to 12,365 s each on 16 vCPUs (AMD EPYC).", "r²SCAN+rVV10 relaxation of the gas at a site, in VASP, 11 runs (107 atoms): 1,293 to 5,727 s each on 16 vCPUs (AMD EPYC, Intel Xeon).", "r²SCAN+rVV10 search for the saddle at a top, in VASP, 49 runs (107 atoms): 2,438 to 28,273 s each on 16 vCPUs (AMD EPYC, Intel Xeon).", "r²SCAN+rVV10 relaxations from both sides of the highest top, in VASP, 6 runs (107 atoms): 7,653 to 22,482 s each on 16 vCPUs (AMD EPYC, Intel Xeon).", "single points in VASP, with no result as it passed its time limit, 4 runs: 28,804 s each on 16 vCPUs (AMD EPYC, Intel Xeon).", "single points in r²SCAN+rVV10, then rev-vdW-DF2, then r²SCAN, then PBE0-D3(BJ), in VASP, 4 runs (107 atoms): 17,171 to 24,201 s each on 32 vCPUs (AMD EPYC, Intel Xeon).", "single points in r²SCAN+rVV10, in VASP, 10 runs (105 atoms): 1,359 to 4,634 s each on 16 vCPUs (AMD EPYC, Intel Xeon).", "r²SCAN+rVV10 vibrations of the gas in the held film, in VASP, 9 runs (107 atoms): 3,123 to 4,585 s each on 16 vCPUs (AMD EPYC, Intel Xeon).", "a search for the saddle at a top, in VASP, with no result as it passed its time limit, 2 runs: 28,804 s each on 16 vCPUs (AMD EPYC, Intel Xeon).", "r²SCAN+rVV10 search for the saddle at a top, in VASP, 2 runs (107 atoms): 14,744 to 27,524 s each on 32 vCPUs (Intel Xeon).", "the gas's vibrations in the held film, in VASP, with no result as it passed its time limit: 14,404 s on 16 vCPUs (Intel Xeon).", "r²SCAN+rVV10 vibrations of the gas in the held film, in VASP (107 atoms): 4,816 s on 32 vCPUs (Intel Xeon)."]}